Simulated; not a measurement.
{"formula": "BaGa2UCl8", "space_group": "Pmmm", "property": "effective masses", "method": {"name": "r²SCAN+rVV10 without spin–orbit coupling or phonons, as the bare bands' conductivity masses, averaged over each edge's carriers at 300 K", "program": "The DFT code and BoltzTraP2 26.3.1"}, "notes": ["A carrier's mass is the harmonic mean over directions.", "The distance to the next band is the least at one k-point, among the states within 0.1 eV of the edge.", "A density-of-states mass is that of one band with both spins which would hold as many carriers.", "The moments are held in their order, which a real crystal may have lost at 300 K. Another order, even of nearly the same energy, can halve or double a heavy mass.", "Values are capped at 50 mₑ. A heavier mass is only rough, and the interpolation's noise can make it far too light.", "In reality an actinide's 5f bands are much changed by spin–orbit coupling and by correlation, which are left out, so the figures for any edge that is made of them are only a rough guide.", "Coordinates of k are in the reciprocal axes of the conventional cell.", "The remaining notes are on the crystal's structure and ground state.", "A partly filled 5f shell has several states in r²SCAN, and a calculation can end in one that is up to 0.1 eV per atom above the lowest, with another gap and another ranking of the magnetic orders. In our tests against measurement, r²SCAN bound uranium's fluorides and chlorides too strongly, by 0.06 to 0.24 eV per atom, and most at its highest valences.", "The ground state's moments on uranium are the spins alone, without the orbital moments that spin–orbit coupling brings. The real moments on uranium, and their order, may be quite different, or they may vanish.", "r²SCAN puts the filled 5f levels of uranium too high and the empty ones too low, so the real gap may be much wider than r²SCAN's, as it was by 1.5 to 2 eV in our tests of three dioxides.", "With spin–orbit coupling a gap in r²SCAN+rVV10 is usually too narrow, so it needn't be nearer the real one than the gap without.", "r²SCAN+rVV10 can choose the wrong magnetic order, or give one to a crystal that really has none."], "caution": "Some of these results are doubtful; see the notes after them.", "values": {"electron_mass_mₑ": 18, "electron_masses_by_direction_mₑ": {"along a": 8.1, "along b": 29, "along c": "over 50"}, "electron_density_of_states_mass_mₑ": 7.6, "effective_density_of_conduction_states_at_300_K_per_cm3": 5.3e+20, "conduction_bottom_at": "zone-boundary point k = (0, 0.5, 0)", "distance_to_the_next_conduction_band_of_its_spin_eV": 0.0, "distance_to_the_conduction_bottom_of_the_other_spin_eV": 0.96, "hole_mass_mₑ": 1.7, "hole_masses_by_direction_mₑ": {"along a": 1.2, "along c": 1.7, "along b": 3.5}, "hole_density_of_states_mass_mₑ": 1.1, "effective_density_of_valence_states_at_300_K_per_cm3": 3e+19, "valence_top_at": "Γ", "distance_to_the_next_valence_band_of_its_spin_eV": 0.3, "distance_to_the_valence_top_of_the_other_spin_eV": 0.25}, "structure": {"cell": {"a": 4.901, "b": 7.141, "c": 9.637}, "sites": [["Ba", "1a", 0, 0, 0], ["Ga", "2t", 0.5, 0.5, 0.2407], ["U", "1c", 0, 0, 0.5], ["Cl", "2o", 0.5, 0.2606, 0], ["Cl", "2p", 0.5, 0.2131, 0.5], ["Cl", "4u", 0, 0.2351, 0.2804]], "relaxed_in": "r²SCAN+rVV10", "starting_structure": "a calculated one from the Alexandria database"}, "ground_state": {"method": "r²SCAN+rVV10", "program": "dft", "energy_above_hull_meV_per_atom": 132, "magnetic_order": "ferromagnetic", "kind_of_order_is_decided_in_this_method": false}, "notes_on_the_results": {"notes": ["Electrons, whose edge lies at the zone-boundary point k = (0, 0.5, 0): 8.12 mₑ along a, 29.0 along b and 110 along c, with a harmonic mean of 18.0. Their density-of-states mass, that of one band with both spins which would hold as many carriers as all their valleys do, is 7.65 mₑ. At the edge's own wavevector, the next band of its spin lies 0.14 eV higher. Among the states within 0.1 eV of the edge, that vertical distance falls to zero. The other spin's edge lies about 0.96 eV higher.", "HSE06 puts the valence top at zone-boundary point k = (0, 0.5, 0), so the holes' masses may differ from these.", "The gap of these bands, 0.68 eV, is well under HSE06's, 2.07, so their edges may be other states than the real ones, or have other shapes.", "The remaining notes are on the crystal's structure and ground state.", "The crystal's relaxation moved far from the starting structure.", "The crystal's relaxation began in space group P2/m with 12 atoms in the primitive cell, and ended within 0.03 Å of the higher symmetry of space group Pmmm.", "The crystal's strongest bonds, judged by their lengths, formed layers before its relaxation, and now form a three-dimensional network.", "The magnetic order is undecided, since the lowest states are too close to rank with confidence.", "The gap depends on the order: in r²SCAN+rVV10 and on the same k-points, another state, with opposed spins and no net moment, has a gap that is 0.06 eV wider."], "on_the_method": {"known_error": "We have no test on magnets or on bands as narrow as its electrons', whose masses depend strongly on the functional, and whose real carriers often hop as small polarons."}}, "run_times": {"this_property": ["r²SCAN+rVV10 single point with band energies, 5 runs (12 atoms, 120 k-points, spin-polarised): from 16 s (bands at 52 k-points) to 68 s (bands at 320 k-points) on 16 vCPUs, summing to 3.1 min.", "BoltzTraP2, band interpolation and Boltzmann transport (12 atoms, 6 bands, 459 irreducible k-points): 6 s on 4 vCPUs (AMD EPYC).", "Together these used 50 vCPU-minutes."]}}